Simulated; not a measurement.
{"formula": "BaZnMn2F8", "space_group": "P2/m", "property": "altermagnetism and spin splitting", "method": {"name": "r²SCAN+U (U = 1.7 eV on Mn)", "program": "dft", "known_error": "Its classing of a given order agreed with a second analysis for all 137 antiferromagnets in our tests, so it is as sure as the calculated order and structure."}, "notes": ["These values belong to the calculated collinear order, which may well not be the real one, and another order would have others.", "The remaining notes are on the crystal's structure and ground state.", "In our tests on five chlorides and bromides, the gap in r²SCAN with a U was up to 1.5 eV too narrow. We have tested no fluoride, whose gap may be several eV too narrow.", "r²SCAN+U can choose the wrong magnetic order, or give one to a crystal that really has none."], "structure": {"cell": {"a": 4.843, "b": 7.019, "c": 5.118, "beta": 92.03}, "sites": [["Ba", "1a", 0, 0, 0], ["Zn", "1b", 0, 0.5, 0], ["Mn", "2l", 0.5, 0.2702, 0.5], ["F", "2m", 0.4235, 0, 0.722], ["F", "2n", 0.3256, 0.5, 0.7278], ["F", "4o", 0.1665, 0.2987, 0.238]], "relaxed_in": "r²SCAN+U (U = 1.7 eV on Mn)", "starting_structure": "a calculated one from the Alexandria database"}, "values": {"is_altermagnet": false, "largest_spin_moment_within_a_sphere_μB": 4.22}, "ground_state": {"method": "r²SCAN+U", "program": "dft", "energy_above_hull_meV_per_atom": 101, "magnetic_order": "antiferromagnetic"}, "notes_on_the_results": {"notes": ["In the calculated order, spins are opposed in all of the Mn–Mn pairs at 3.23 Å and in all at 3.79 Å. The real crystal's pattern can be another.", "It isn't an altermagnet, since an inversion takes one spin's atoms to the other's, which makes the two spins' bands the same at every k-point. None of the orders that were searched is one."]}}